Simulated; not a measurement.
{"formula": "Li2MnZr6Cl15", "space_group": "I4/mmm", "property": "electric field gradients and quadrupole couplings", "method": {"name": "r²SCAN", "program": "dft", "known_error": "In our tests on 74 crystals, 83 quadrupole couplings of various elements lay typically 10% from the measured ones, and within 25% four times in five, though small ones can be far off."}, "notes": ["The gradients are for atoms at rest. Vzz is the tensor's principal value of largest size. A coupling is the size of eQVzz/h, for the isotope's tabulated quadrupole moment Q (Stone, IAEA, INDC(NDS)-0833, 2021). A site's number counts its element's sites in the structure's order.", "The remaining notes are on the crystal's structure and ground state.", "The gap of a halide in r²SCAN is typically 25 to 35% too narrow, by our tests."], "structure": {"cell": {"a": 10.471, "c": 10.234}, "sites": [["Li", "4d", 0, 0.5, 0.25], ["Mn", "2a", 0, 0, 0], ["Zr", "4e", 0, 0, 0.2382], ["Zr", "8i", 0.2288, 0, 0], ["Cl", "2b", 0, 0, 0.5], ["Cl", "4c", 0, 0.5, 0], ["Cl", "8h", 0.2442, 0.2442, 0], ["Cl", "16n", 0, 0.249, 0.2506]], "relaxed_in": "r²SCAN", "starting_structure": "a calculated one from the Materials Project"}, "values": {"sites": {"Li": {"Vzz_1e21_V_per_m2": -0.065, "asymmetry": 0.0, "isotope": "7Li", "quadrupole_coupling_size_MHz": 0.063, "highest_NQR_line_MHz": 0.031}, "Mn": {"Vzz_1e21_V_per_m2": -0.125, "asymmetry": 0.0, "isotope": "55Mn", "quadrupole_coupling_size_MHz": 0.997, "highest_NQR_line_MHz": 0.299}, "Zr1": {"Vzz_1e21_V_per_m2": -13.1, "asymmetry": 0.0, "isotope": "91Zr", "quadrupole_coupling_size_MHz": 55.6, "highest_NQR_line_MHz": 16.7}, "Zr2": {"Vzz_1e21_V_per_m2": -3.54, "asymmetry": 0.62, "isotope": "91Zr", "quadrupole_coupling_size_MHz": 15.1, "highest_NQR_line_MHz": 4.24}, "Cl1": {"Vzz_1e21_V_per_m2": 10.9, "asymmetry": 0.0, "Vzz_axis": "along c (towards a neighbouring Zr)", "isotope": "35Cl", "quadrupole_coupling_size_MHz": 21.5, "highest_NQR_line_MHz": 10.7}, "Cl2": {"Vzz_1e21_V_per_m2": -8.69, "asymmetry": 0.67, "Vzz_axis": "at right angles to c", "isotope": "35Cl", "quadrupole_coupling_size_MHz": 17.2, "highest_NQR_line_MHz": 9.21}, "Cl3": {"Vzz_1e21_V_per_m2": -4.57, "asymmetry": 0.42, "Vzz_axis": "along c", "isotope": "35Cl", "quadrupole_coupling_size_MHz": 9.03, "highest_NQR_line_MHz": 4.65}, "Cl4": {"Vzz_1e21_V_per_m2": -6.16, "asymmetry": 0.65, "Vzz_axis": "at right angles to c", "isotope": "35Cl", "quadrupole_coupling_size_MHz": 12.2, "highest_NQR_line_MHz": 6.5}}}, "ground_state": {"method": "r²SCAN", "program": "dft", "energy_above_hull_meV_per_atom": 0, "magnetic_order": "none"}, "notes_on_the_results": {"notes": ["By Löwdin's projections, Cl1's p orbital along the axis of Vzz holds 1.74 electrons, and the two across it 1.91 each on average; Cl2's p orbital along the axis of Vzz holds 1.95 electrons, and the two across it 1.84 each on average; Cl4's p orbital along the axis of Vzz holds 1.88 electrons, and the two across it 1.79 each on average. These counts move charge from anions to cations, so they compare only between sites with like neighbours, and to about 0.03 electron. In our tests an imbalance of under 0.2 electron followed the gradient poorly."]}, "run_times": {"this_property": ["r²SCAN single point with electric field gradients (24 atoms, 4×4×4 k-mesh): 39 s on 4 vCPUs (Intel Xeon).", "r²SCAN single point (24 atoms, 4×4×4 k-mesh): 53 s on 4 vCPUs (Intel Xeon).", "Together these used 6.1 vCPU-minutes."]}}